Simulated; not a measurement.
{"fragment": "HCHO", "formula": "CH2O", "face": "Mo(321)", "about": "Part of a network of reactions for the thermal atomic layer deposition of Mo on itself. The slab was cut from the crystal at rev-vdW-DF2's lattice (a = 3.149 Å), and is 8.2 Å thick, with its lowest 45% of atoms held. It has narrow (110) terraces, between close-packed steps. In rev-vdW-DF2's tests of this slab with Cl, CO and an adatom, a finer k-mesh than the energies' moved an energy of adsorption by up to 0.02 eV (0.9%), a wider cell (where the site was the same) by 0.010 eV (0.5%), and more held layers by 0.007 eV (0.4%), where the percentages are of those energies' mean size.", "method": "Plane-wave PAW DFT. rev-vdW-DF2 made the structures and vibrations, from starts that learned potentials proposed, and r²SCAN+rVV10, optB88-vdW and RPBE are single points on those structures. optB88-vdW is close kin to rev-vdW-DF2, so their agreement shows little, and RPBE has no dispersion, so it binds large fragments too weakly. A star marks what is adsorbed. Each fragment is alone in its cell on a clean face, where a film that grows is crowded and rough. Energies are electronic, with no zero-point energy unless they say so. The slab is Mo66, with its lowest 30 atoms held, in a cell of 1.11 nm² by 25 Å, with a dipole correction. Its k-mesh is 2×2 shifted for structures and 3×3 for energies, which are extrapolated from a Gaussian smearing of 0.2 eV. Each energy had a search for lower electronic states. rev-vdW-DF2's also tested for a magnet, and the other methods have spin only where it found one. Free molecules and solids were relaxed in rev-vdW-DF2 too, in cells and meshes of their own, and each method has one cutoff for them and the slab. Atoms count as bonded within 1.22 times the sum of their covalent radii plus 0.1 Å, and hollows of different stacking aren't told apart. Wavenumbers are with the slab held still, so by the reduced mass the stretch of a bond to one of its atoms is too low, by up to about half where that atom is much the lighter.", "search": "The learned potential PET-MAD relaxed 40 starts, which were made by docking it at random sites. It then tried 16 changes to the lowest. Another learned potential relaxed 96 more starts. DFT relaxed 5 of the proposed structures.", "known_errors": ["Against 9 binding energies of H, O and small molecules on Ru, Rh and Ir, derived from measurements, the mean absolute error was 0.33 eV (29% of the mean size) in rev-vdW-DF2, 0.49 (43%) in r²SCAN+rVV10, 0.33 (29%) in optB88-vdW and 0.29 (25%) in RPBE. In rev-vdW-DF2, all of them were too strong. RPBE's error is mostly that of NH₃ and two alkanes, which it binds too weakly or not at all. In rev-vdW-DF2, 7 differences between them of over 0.2 eV (0.61 on average) were 25% off, and 100% had the right sign. So rev-vdW-DF2 missed our pass mark (0.2 eV and 25%, with differences under 50% off and 85% right in sign). Trends between faces are barely tested. No measured case had a halogen, a precursor or a large ligand, or was on Mo or a compound.", "A random 75 early fragments were searched again, about three times as hard and from another seed. In rev-vdW-DF2 that found a state over 0.1 eV lower (3% of a mean formation energy) in 6 of them, by at most 0.8 eV. The larger ones among them had had about 50 to 65 starts on PET-MAD, where later ones have 112."], "adsorption_energy_eV": {"reaction": "HCHO(g) → HCHO*", "rev-vdW-DF2": -2.52, "r²SCAN+rVV10": -2.84, "optB88-vdW": -2.46, "RPBE": -1.75, "range": "1.09 eV, 46% of their mean size (0.38 eV without RPBE)", "signs": "agree"}, "formation_energy_eV": {"reaction": "CH4(g) + H2O(g) → HCHO* + 2 H2(g)", "rev-vdW-DF2": -0.19, "r²SCAN+rVV10": -0.23, "optB88-vdW": -0.2, "RPBE": 0.61, "range": "0.84 eV, 273% of their mean size (0.04 eV without RPBE)", "signs": "differ, but only by RPBE's"}, "desorption": {"about": "Whole, by detailed balance with an ideal gas, assuming that every collision sticks with no barrier, on 15 sites a nm². It may react sooner. The adsorbate's atoms vibrate harmonically on a rigid slab, with imaginary modes and those under 50 cm⁻¹ raised to that, which understates the entropy of what is loosely bound.", "°C": [200, 300, 400], "rev-vdW-DF2_zero_point_change_on_adsorbing_eV": 0.04, "free_energy_of_adsorption_at_10_Pa_eV": {"rev-vdW-DF2": [-1.25, -0.99, -0.73], "r²SCAN+rVV10": [-1.57, -1.31, -1.05], "optB88-vdW": [-1.19, -0.93, -0.67], "RPBE": [-0.48, -0.22, 0.03]}, "log10_rate_constant_per_s": {"rev-vdW-DF2": [-9.2, -4.6, -1.4], "r²SCAN+rVV10": [-12.5, -7.4, -3.8], "optB88-vdW": [-8.5, -4.0, -0.9], "RPBE": [-1.0, 2.2, 4.3], "range": [11.5, 9.6, 8.1], "range_without_RPBE": [4.0, 3.4, 2.9]}}, "in_rev-vdW-DF2": {"bonded": "C to 3 Mo; H to 1 Mo; O to 2 Mo", "bonds_to_the_slab_Å": {"C1–Mo(s)": [2.31, 2.5, 2.51], "H2–Mo(s)": [2.14], "O4–Mo(s)": [2.09, 2.2]}, "own_bonds_Å": {"C1–H2": 1.14, "C1–H3": 1.1, "C1–O4": 1.45}, "bader_charge_e": -0.99, "bader_charges_e": {"C1": 0.0, "H2": -0.0, "H3": 0.06, "O4": -1.05}, "work_function_eV": {"clean": 4.45, "with_it": 4.4}, "d_band_centre_of_the_bonded_atoms_when_clean_eV": -0.18, "largest_move_of_a_slab_atom_Å": 0.11, "wavenumbers_cm-1": "166 222 320 379 445 498 806 1074 1127 1355 2534 2944", "poses_and_their_eV_above_it_on_the_structures_mesh": [["C to 3 Mo; H to 1 Mo; O to 2 Mo", 0.0], ["C to 2 Mo; O to 2 Mo", 0.11], ["C to 3 Mo; O to 3 Mo", 0.25], ["C to 1 Mo; O to 2 Mo", 0.25], ["C to 2 Mo; O to 1 Mo", 0.26]], "structure_Å": "C1 0.00 0.00 1.24; H2 -1.13 0.10 1.36; H3 0.30 -0.75 1.99; O4 0.61 1.28 1.52; Mo(s) -1.10 0.39 -0.76; Mo(s) 0.91 -1.39 -0.65; Mo(s) 2.00 0.88 0.02; Mo(s) -0.08 2.80 0.07"}, "run_times": ["a search for a fragment's poses with the learned potential PET-MAD (70 atoms): 78 s on 16 vCPUs (AMD EPYC).", "relaxations with a learned potential, and not DFT (70 atoms): 9 s on one shared H100.", "rev-vdW-DF2 relaxation of a slab, 6 runs (66 to 70 atoms): 29 to 198 s each on 16 vCPUs (AMD EPYC, Intel Xeon).", "rev-vdW-DF2 single point on a slab, with a search for lower electronic states, 3 runs (66 to 70 atoms): 16 to 593 s each on 16 vCPUs (AMD EPYC).", "r²SCAN+rVV10 single point on a slab, with a search for lower electronic states, 2 runs (66 to 70 atoms): 117 to 151 s each on 16 vCPUs (AMD EPYC).", "optB88-vdW single point on a slab, with a search for lower electronic states, 2 runs (66 to 70 atoms): 36 to 57 s each on 16 vCPUs (AMD EPYC).", "RPBE single point on a slab, with a search for lower electronic states, 2 runs (66 to 70 atoms): 34 to 165 s each on 16 vCPUs (AMD EPYC, Intel Xeon).", "rev-vdW-DF2 force constants of an adsorbate by finite differences in the DFT code (70 atoms): 311 s on 16 vCPUs (AMD EPYC)."]}